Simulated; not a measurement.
{"formula": "B4PoO8", "space_group": "C2/c", "property": "refractive index and optical absorption", "method": {"name": "r²SCAN with spin–orbit coupling, by independent particles, with the shift that would give HSE06's gap without the coupling, and without excitons, local fields or phonons", "program": "dft", "known_error": "In our tests it missed 15 measured gaps of compounds of Tl, Pb or Bi by 0.4 eV on average, mostly too low, and eight refractive indices were 4% too high."}, "notes": ["Each transition is smeared by 0.1 eV, which limits how well an onset is placed.", "The remaining notes are on the crystal's structure and ground state.", "Nearly all the compounds of Po from which the hull is built are copies of like elements' compounds, so a missing competing phase is likelier than usual.", "Without spin–orbit coupling, the gap in r²SCAN of a compound of Pb, Bi or Po can be far wider than the real one, as it is in PbTe and Bi₂Te₃.", "With spin–orbit coupling a gap in r²SCAN is usually too narrow, so it needn't be nearer the real one than the gap without."], "values": {"refractive_index_at_long_wavelengths": 1.99, "electronic_permittivity": 3.95, "refractive_index_at_589_nm": 2.03, "refractive_index_at_589_nm_by_polarisation": {"along b": 1.97, "at 28° from a": 2.03, "at 53° from c": 2.09}, "birefringence_at_long_wavelengths": 0.116, "birefringence_at_589_nm": 0.129, "abbe_number": 31, "onset_of_direct_absorption_at_1_per_μm_eV": 4.6, "onset_above_band_gap_eV": 0.16, "onset_of_direct_absorption_at_10_per_μm_eV": 4.86, "direct_absorption_at_589_nm_per_μm": 0, "efficiency_of_an_ideal_solar_cell_0.5_μm_thick_by_direct_absorption_percent": 0.0}, "structure": {"cell": {"a": 15.864, "b": 4.24, "c": 7.359, "beta": 114.6}, "sites": [["B", "8f", 0.1406, 0.1828, 0.4933], ["B", "8f", 0.1956, 0.3036, 0.202], ["Po", "4e", 0, 0.5974, 0.25], ["O", "8f", 0.0506, 0.2717, 0.487], ["O", "8f", 0.1325, 0.3068, 0.3006], ["O", "8f", 0.1564, 0.1484, 0.0127], ["O", "8f", 0.2161, 0.3546, 0.667]], "relaxed_in": "r²SCAN", "starting_structure": "a guess, made by putting other elements into another crystal's structure, with its cell estimated from like compounds, by learned potentials and a fit to DFT's volumes"}, "ground_state": {"method": "r²SCAN", "program": "dft", "energy_above_hull_meV_per_atom": 0, "magnetic_order": "none"}, "notes_on_the_results": {"notes": ["Every transition is moved up by 1.06 eV, which without the coupling would make the least direct gap 5.60 eV, as in HSE06. The coupling narrows r²SCAN's least direct gap by 1.14 eV, to 3.40 eV, which the shift makes 4.46 eV. It narrows r²SCAN's band gap by 0.98 eV, and the same change turns the 5.42 eV in HSE06 into 4.44 eV.", "Some polarisation reaches 1 per μm at 4.56 eV, and at 4.65 eV all of them do, a spread of 0.09 eV. The first polarisation lies at 25° from a and the last at 46° from c, 87° apart.", "Up to 11 eV, the mean ε₂, smoothed by 0.1 eV, has peaks of 3.9 at 5.4 eV, 2.9 at 6.4 eV and 3.8 at 8.8 eV.", "Without the coupling, by the same functional and shift, absorption would reach 1 per μm at 5.60 eV, which is 0.18 eV above its band gap of 5.42 eV; the index at 589 nm would be 1.98; the Abbe number would be 41.8; a film's efficiency would be 0.0%."]}, "run_times": {"this_property": ["r²SCAN single point (26 atoms, 48 k-points): 16 s on 4 vCPUs (Intel Xeon).", "HSE06 single point with band energies (26 atoms, 36 k-points, bands at 4 k-points): 19 s on 16 vCPUs (Intel Xeon).", "r²SCAN+SOC single point with band energies (26 atoms, 48 k-points, with a search for the band edges over many further k-points): 6.1 min on 16 vCPUs (Intel Xeon).", "r²SCAN+SOC single point with independent-particle optics (26 atoms, 48 k-points, 1,296-point k-mesh for the optics, 118 empty bands): 1.7 h on 16 vCPUs (Intel Xeon).", "r²SCAN single point with independent-particle optics (26 atoms, 48 k-points, 1,296-point k-mesh for the optics, 59 empty bands): 3.2 min on 16 vCPUs (Intel Xeon).", "r²SCAN single point with independent-particle optics (26 atoms, 80 k-points, 59 empty bands, k·p interpolation between the k-points): 15 min on 4 vCPUs (Intel Xeon).", "Together these used 30 vCPU-hours."]}}